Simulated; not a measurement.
{"formula": "Hf2Ni3Zn2", "space_group": "R-3m", "property": "relaxed structure and formation energy", "method": {"name": "r²SCAN", "program": "dft", "known_error": "On magnetic metals in our tests, it missed measured formation enthalpies by 0.08 eV per atom and volumes by 2% on average. Its competing phases and elements may have used any of our builds. Put on one zero, their energies agreed within 0.13 meV per atom in nine of ten, but about one magnetic run in fifty ended in another state."}, "notes": ["A learned potential took the relaxation's first steps, and DFT finished it. No distortion of lower symmetry was looked for, except any that an order of spins or orbitals brings, so the crystal may be unstable against one.", "The values with spin–orbit coupling rest on a further run, with no atom moved and the spins started along c. All the others leave it out.", "The hull is built from a list of measured and predicted phases of these elements, in the same method. Most of those were relaxed by a learned potential and then loosely by DFT, which in a few left the potential's cell as it was.", "In our tests the cohesive energies of 22 transition metals missed by 0.4 eV per atom on average, and a compound carries its elements' errors in proportion.", "The states at the Fermi level are averaged over about 0.1 eV.", "A label such as Ni1 counts that element's sites, in the structure's order.", "The formation energy is relative to hcp Hf, ferromagnetic fcc Ni and hcp Zn.", "Our list of phases has no other structure of this formula, so none was compared."], "caution": "Some of these results are doubtful; see the notes after them.", "values": {"formation_energy_eV_per_atom": -0.368, "energy_above_hull_meV_per_atom": 70, "cohesive_energy_eV_per_atom": 4.6, "band_gap_eV": 0.0, "states_at_fermi_level_per_eV_per_atom": 0.43, "unenhanced_sommerfeld_coefficient_mJ_per_K2_per_mol_of_atoms": 1.01, "density_g_per_cm3": 10.6, "volume_Å3_per_atom": 14.86, "magnetic_order": "ferromagnetic", "kind_of_order_is_decided_in_this_method": true, "net_moment_μB_per_formula_unit": 0.47, "formation_energy_with_spin_orbit_eV_per_atom": -0.372, "band_gap_with_spin_orbit_eV": 0.0, "states_at_fermi_level_with_spin_orbit_per_eV_per_atom": 0.42, "dimensions_of_bonding": 3, "is_polar": false, "nearest_neighbours_Å": {"Ni–Zn": 2.37, "Hf–Ni": 2.54}, "neighbours": {"Hf": "7 Ni (4 at 2.54 and 3 at 2.74 Å) and 3 Zn at 2.89 Å", "Ni1": "2 Zn at 2.51 Å, 6 Hf at 2.74 Å and 6 Ni at 2.90 Å", "Ni2": "4 Zn (1 at 2.37 and 3 at 2.73 Å), 4 Hf at 2.54 Å and 3 Ni at 2.90 Å", "Zn": "5 Ni (1 at 2.37, 1 at 2.51 and 3 at 2.73 Å), 3 Zn at 2.83 Å and 3 Hf at 2.89 Å"}, "shortest_distances_of_other_pairs_Å": {"Hf–Hf": 3.34}, "lowest_mixture_of_other_formulas": [{"formula": "HfNi2Zn", "space_group": "P6_3/mmc", "share_of_atoms": 0.571, "formation_energy_eV_per_atom": -0.435, "structure_is_from": "OQMD"}, {"formula": "HfNiZn", "space_group": "P-62m", "share_of_atoms": 0.429, "formation_energy_eV_per_atom": -0.44, "structure_is_from": "Alexandria"}], "energy_above_that_mixture_meV_per_atom": 70}, "structure": {"cell": {"a": 4.355, "c": 18.997}, "sites": [["Hf", "6c", 0, 0, 0.3911], ["Ni", "3a", 0, 0, 0], ["Ni", "6c", 0, 0, 0.2572], ["Zn", "6c", 0, 0, 0.1323]], "relaxed_in": "r²SCAN", "before_relaxation": {"source": "a calculated one from the Alexandria database", "space_group": "R-3m", "cell": {"a": 4.4, "c": 19.17}, "sites": [["Hf", "6c", 0, 0, 0.3905], ["Ni", "3a", 0, 0, 0], ["Ni", "6c", 0, 0, 0.2575], ["Zn", "6c", 0, 0, 0.1318]]}}, "notes_on_the_results": {"notes": ["DFT often gives a metal weak moments that the real one lacks, so this one's may not be real."]}, "run_times": {"relaxation_and_ground_state": ["The learned potential PET-OMat, first guess at the structure, which DFT may not use (7 atoms): 10 s on 4 vCPUs (AMD EPYC).", "r²SCAN single point, 8 runs: from 7 s (7 atoms, 320 k-points, light settings) to 35 s (14 atoms, 169 k-points, spin-polarised, light settings) on 4 vCPUs, summing to 2.1 min.", "r²SCAN single point, 4 runs (spin-polarised): from 13 s (14 atoms, 160 k-points, light settings) to 98 s (28 atoms, 128 k-points, light settings) on 16 vCPUs (AMD EPYC), summing to 2.4 min.", "r²SCAN relaxation (7 atoms, 392 k-points, spin-polarised, 5 steps): 10 s on 16 vCPUs (AMD EPYC).", "r²SCAN single point (14 atoms, 169 k-points, spin-polarised, light settings): 57 s on 4 vCPUs (AMD EPYC).", "r²SCAN single point with band energies (7 atoms, 864 k-points, bands at 213 k-points, spin-polarised): 14 s on 16 vCPUs (AMD EPYC).", "r²SCAN single point with density of states (7 atoms, 196 k-points, 1,568-point k-mesh for the density of states, spin-polarised): 10 s on 16 vCPUs (AMD EPYC).", "r²SCAN+SOC single point with density of states (7 atoms, 196 k-points, 1,568-point k-mesh for the density of states): 23 s on 16 vCPUs (AMD EPYC).", "Together these used 67 vCPU-minutes."]}}